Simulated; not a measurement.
{"material": "amorphous B₀.₇Dy₀.₃O₁.₅ on Si", "family": "amorphous insulators on silicon, germanium and other cubic channels", "design": {"channel": "Si", "host": "B", "guest": "Dy", "share": 0.3, "nitrogen": 0}, "what": "one periodic stack of amorphous B₀.₇Dy₀.₃O₁.₅ and Si(001), with two interfaces", "formula": "Dy15B35O91Si88", "method": "A stack is periodic, with two abrupt interfaces on Si(001), and has no native oxide, interlayer, hydrogen or fixed charge. The insulator has just enough extra anions to take the electrons of the faces' cut bonds. The insulator was melted and quenched between the faces by the learned potential PET-MAD, with every mass set to 25 u, under restraints that keep the channel whole, its back bonds free of anions, the anions apart and the film unpolarised. Then r²SCAN relaxed it for up to about eight steps at one k-point, with the channel's inner planes held, and lined up the two sides by the potentials at their atoms. The insulator's edges are medians over 6 cells of the glass alone, which PET-MAD quenched and r²SCAN relaxed. They are from PBE0 with 1/ε∞ of exact exchange, in one snapshot of PET-MAD's zero-point and 300 K vibrations. The channel's edges are HSE06's at r²SCAN's lattice, with the valence edge raised as spin–orbit coupling raises r²SCAN's. The code is our DFT code, but for the channel's lattice and spin–orbit shift and the glass's ε∞, which are VASP's.", "check_against_measurements": {"summary": "This method failed its check, against internal photoemission from one group on 12 channels and photoemission from seven groups on silicon. Between channels, a change in the insulator's conduction edge over the channel's valence edge was 0.68 eV off (root mean square), where 0.5 was allowed and predicting no change gives 0.70. A change of insulator was 0.69 eV off for electrons, against 0.64, and 0.87 for holes, against 0.92. Without silica, both were about twice as far off as predicting no change. Against internal photoemission, the conduction edges of insulators other than silica lay 0.5 eV too low on silicon, on average, and 0.5 eV too high on germanium. Barriers for holes were 0.7 eV too high on average, and Al₂O₃'s and HfO₂'s on silicon 0.9 to 2.3 eV too high. Nine of the alloy channels weren't compared, SiGe among them. The channel's gap, which the barrier for electrons subtracts, is unchecked, as are the density, the permittivity and the bonds.", "properties": {}}, "known_limit": "Where our DFT code holds a lanthanide's 4f shell in the core, it uses pslibrary's PAW files with an added f projector. That projector was set by agreement with VASP, so a repeat in VASP isn't wholly independent.", "caveats": ["The potential feels no long-range field, and it sets where the ions near the interface end up, and so the interface's dipole. Melting eight pairs again in r²SCAN moved their mean barriers by up to 0.7 eV, and the standard errors leave that out.", "A stack has a gap if r²SCAN gives it over 0.3 eV at its one k-point. The others are averaged in, and the mean is unsound if they are the majority.", "The learned potential treated Dy as Y. DFT has Dy with its 4f shell in the core, so the edges leave out any 4f levels.", "By our own rule, a cell is partly crystallised if its cations' strongest Bragg peak is over half a perfect crystal's. Glassy ones have 0.15 to 0.4 of it, and some lie between.", "The hybrid's gaps of these glasses can miss those of real films by about 2 eV either way. Silica's is 9.9 eV against a measured 8.9 (Afanas'ev and Stesmans, 2000)."], "this_stack": {"electron_barrier_ev": 2.935, "hole_barrier_ev": 4.029, "r2scan_gap_at_one_k_point_ev": 1.066}, "mean_of_all_stacks": {"electron_barrier_ev": 2.708, "hole_barrier_ev": 4.253, "percent_with_a_gap": 100.0}, "partly_crystallised": false, "strongest_bragg_peak_of_the_cations": 0.179, "mean_atom_of_the_channel_faces": {"bonds_to_insulator_anions": 2.0, "bonds_to_insulator_cations": 0.0, "bonds_along_the_face": 0.0, "share_with_under_four_bonds": 0.0}, "largest_force_left_ev_angstrom": 0.117, "quench_ps": 14.1, "structure_from_learned_potential": {"lattice_angstrom": [[10.88, 0.0, 0.0], [0.0, 10.88, 0.0], [0.0, 0.0, 31.718]], "sites_fractional": [["Si", 0.0318, 0.9956, 0.4303], ["Si", 0.2296, 0.2129, 0.4408], ["Si", 0.9543, 0.4524, 0.4329], ["Si", 0.2557, 0.749, 0.4286], ["Si", 0.5415, 0.0477, 0.4301], ["Si", 0.7517, 0.2471, 0.4228], ["Si", 0.5244, 0.5187, 0.4294], ["Si", 0.7201, 0.733, 0.4317], ["Si", 0.1219, 0.3621, 0.3941], ["Si", 0.3781, 0.1332, 0.3897], ["Si", 0.1339, 0.8691, 0.3831], ["Si", 0.3802, 0.6232, 0.3868], ["Si", 0.6264, 0.3783, 0.3838], ["Si", 0.8832, 0.1116, 0.388], ["Si", 0.6242, 0.8816, 0.3885], ["Si", 0.8692, 0.6188, 0.3904], ["Si", 0.0025, 0.2464, 0.3452], ["Si", 0.2573, 0.0037, 0.3437], ["Si", 0.9967, 0.7447, 0.3448], ["Si", 0.2457, 0.4947, 0.3471], ["Si", 0.4974, 0.2528, 0.3432], ["Si", 0.7521, 0.9972, 0.3438], ["Si", 0.4999, 0.7538, 0.344], ["Si", 0.7515, 0.5029, 0.3423], ["Si", 0.125, 0.125, 0.3001], ["Si", 0.375, 0.375, 0.3001], ["Si", 0.125, 0.625, 0.3001], ["Si", 0.375, 0.875, 0.3001], ["Si", 0.625, 0.125, 0.3001], ["Si", 0.875, 0.375, 0.3001], ["Si", 0.625, 0.625, 0.3001], ["Si", 0.875, 0.875, 0.3001], ["Si", 0.0, 0.0, 0.2573], ["Si", 0.25, 0.25, 0.2573], ["Si", 0.0, 0.5, 0.2573], ["Si", 0.25, 0.75, 0.2573], ["Si", 0.5, 0.0, 0.2573], ["Si", 0.75, 0.25, 0.2573], ["Si", 0.5, 0.5, 0.2573], ["Si", 0.75, 0.75, 0.2573], ["Si", 0.125, 0.375, 0.2144], ["Si", 0.375, 0.125, 0.2144], ["Si", 0.125, 0.875, 0.2144], ["Si", 0.375, 0.625, 0.2144], ["Si", 0.625, 0.375, 0.2144], ["Si", 0.875, 0.125, 0.2144], ["Si", 0.625, 0.875, 0.2144], ["Si", 0.875, 0.625, 0.2144], ["Si", 0.0, 0.25, 0.1715], ["Si", 0.25, 0.0, 0.1715], ["Si", 0.0, 0.75, 0.1715], ["Si", 0.25, 0.5, 0.1715], ["Si", 0.5, 0.25, 0.1715], ["Si", 0.75, 0.0, 0.1715], ["Si", 0.5, 0.75, 0.1715], ["Si", 0.75, 0.5, 0.1715], ["Si", 0.125, 0.125, 0.1286], ["Si", 0.375, 0.375, 0.1286], ["Si", 0.125, 0.625, 0.1286], ["Si", 0.375, 0.875, 0.1286], ["Si", 0.625, 0.125, 0.1286], ["Si", 0.875, 0.375, 0.1286], ["Si", 0.625, 0.625, 0.1286], ["Si", 0.875, 0.875, 0.1286], ["Si", 0.0011, 0.9996, 0.089], ["Si", 0.2515, 0.2455, 0.0857], ["Si", 0.9986, 0.5021, 0.0833], ["Si", 0.2476, 0.75, 0.0858], ["Si", 0.4944, 0.0011, 0.0849], ["Si", 0.7471, 0.2546, 0.0858], ["Si", 0.5057, 0.4944, 0.0869], ["Si", 0.7523, 0.7455, 0.0863], ["Si", 0.1248, 0.3683, 0.0436], ["Si", 0.3679, 0.1189, 0.039], ["Si", 0.1156, 0.8752, 0.0447], ["Si", 0.3715, 0.6133, 0.0476], ["Si", 0.627, 0.3751, 0.0396], ["Si", 0.8759, 0.1244, 0.0488], ["Si", 0.6173, 0.8658, 0.0467], ["Si", 0.8752, 0.6305, 0.0384], ["Si", 0.0162, 0.2216, 0.0043], ["Si", 0.2138, 0.0096, 0.9978], ["Si", 0.9629, 0.7957, 0.9978], ["Si", 0.2674, 0.475, 0.0028], ["Si", 0.4737, 0.2704, 0.9999], ["Si", 0.7542, 0.9892, 0.0116], ["Si", 0.5119, 0.7175, 0.0064], ["Si", 0.7301, 0.5261, 0.9961], ["B", 0.8394, 0.4804, 0.9112], ["O", 0.3658, 0.2913, 0.6078], ["O", 0.209, 0.0397, 0.8662], ["O", 0.0153, 0.8689, 0.7784], ["Dy", 0.3455, 0.5895, 0.7691], ["B", 0.9496, 0.8996, 0.6217], ["O", 0.4729, 0.4875, 0.8099], ["O", 0.5839, 0.5283, 0.632], ["B", 0.1152, 0.5166, 0.7469], ["O", 0.8594, 0.5739, 0.8833], ["B", 0.4806, 0.4392, 0.8497], ["O", 0.8112, 0.1945, 0.842], ["B", 0.4653, 0.77, 0.9221], ["O", 0.419, 0.0412, 0.849], ["O", 0.6476, 0.2201, 0.7951], ["O", 0.9913, 0.4962, 0.7474], ["O", 0.4132, 0.797, 0.7679], ["O", 0.2304, 0.6823, 0.8198], ["O", 0.4574, 0.8175, 0.568], ["O", 0.849, 0.3474, 0.4473], ["B", 0.0699, 0.6265, 0.4792], ["Dy", 0.34, 0.8565, 0.834], ["B", 0.5772, 0.5513, 0.7268], ["B", 0.6254, 0.1378, 0.9495], ["O", 0.0894, 0.107, 0.7335], ["O", 0.1639, 0.3793, 0.6014], ["O", 0.95, 0.2833, 0.9633], ["O", 0.0418, 0.8131, 0.6143], ["O", 0.6724, 0.6781, 0.5884], ["O", 0.9713, 0.013, 0.636], ["O", 0.5831, 0.7887, 0.9129], ["O", 0.6753, 0.1193, 0.9123], ["O", 0.1904, 0.367, 0.8461], ["O", 0.0278, 0.6181, 0.8364], ["O", 0.8398, 0.3485, 0.7585], ["B", 0.4212, 0.9317, 0.5588], ["O", 0.7371, 0.8748, 0.8752], ["O", 0.6195, 0.6348, 0.7556], ["B", 0.6242, 0.8247, 0.8728], ["O", 0.3783, 0.4359, 0.8758], ["Dy", 0.9064, 0.6842, 0.5869], ["O", 0.0041, 0.3943, 0.6517], ["O", 0.228, 0.9363, 0.9534], ["O", 0.3384, 0.7394, 0.6384], ["O", 0.5883, 0.3826, 0.8598], ["O", 0.5162, 0.3248, 0.5274], ["B", 0.2979, 0.3433, 0.8645], ["O", 0.3709, 0.7643, 0.8947], ["O", 0.6487, 0.4486, 0.7185], ["O", 0.4665, 0.4514, 0.469], ["O", 0.7651, 0.7984, 0.4749], ["B", 0.9402, 0.4179, 0.7806], ["O", 0.6806, 0.911, 0.5352], ["O", 0.4287, 0.7565, 0.9644], ["O", 0.8239, 0.8731, 0.7375], ["O", 0.1647, 0.6511, 0.4534], ["O", 0.9495, 0.1594, 0.9012], ["B", 0.3288, 0.8498, 0.7412], ["O", 0.2233, 0.8882, 0.7629], ["O", 0.8889, 0.8487, 0.532], ["O", 0.5431, 0.0107, 0.7418], ["O", 0.4748, 0.0026, 0.474], ["B", 0.4678, 0.4314, 0.513], ["O", 0.8813, 0.3662, 0.8994], ["O", 0.7058, 0.0174, 0.8179], ["O", 0.6803, 0.292, 0.6448], ["Dy", 0.5742, 0.175, 0.8584], ["O", 0.006, 0.9058, 0.4715], ["Dy", 0.6716, 0.4235, 0.7932], ["B", 0.8842, 0.1224, 0.8648], ["B", 0.3773, 0.9303, 0.4859], ["O", 0.1748, 0.6025, 0.7237], ["B", 0.5159, 0.1094, 0.7233], ["O", 0.2082, 0.5496, 0.9647], ["O", 0.4152, 0.5171, 0.5379], ["O", 0.334, 0.9545, 0.5259], ["B", 0.0752, 0.4484, 0.6228], ["Dy", 0.8339, 0.4114, 0.6809], ["O", 0.6226, 0.6249, 0.4451], ["B", 0.6866, 0.589, 0.6187], ["Dy", 0.4478, 0.6274, 0.5906], ["O", 0.4834, 0.2081, 0.7057], ["O", 0.4568, 0.5434, 0.7136], ["O", 0.6647, 0.0803, 0.9855], ["O", 0.2825, 0.2377, 0.4865], ["Dy", 0.6298, 0.839, 0.7689], ["O", 0.0317, 0.711, 0.5096], ["O", 0.125, 0.103, 0.4463], ["Dy", 0.9284, 0.0178, 0.6989], ["B", 0.9186, 0.5634, 0.8444], ["B", 0.7502, 0.1385, 0.803], ["O", 0.836, 0.1272, 0.7685], ["O", 0.6493, 0.1487, 0.4448], ["B", 0.9787, 0.8255, 0.5025], ["B", 0.411, 0.8059, 0.6653], ["B", 0.3152, 0.1025, 0.8618], ["O", 0.7836, 0.497, 0.9494], ["O", 0.0749, 0.8548, 0.7063], ["B", 0.7911, 0.9301, 0.8396], ["O", 0.5545, 0.8147, 0.8371], ["O", 0.4697, 0.0311, 0.5789], ["B", 0.2849, 0.3874, 0.613], ["B", 0.7671, 0.8585, 0.5139], ["O", 0.5299, 0.8278, 0.6614], ["O", 0.6168, 0.623, 0.9894], ["Dy", 0.4862, 0.3826, 0.6643], ["O", 0.8643, 0.4939, 0.8128], ["O", 0.1282, 0.7852, 0.8746], ["O", 0.3431, 0.2251, 0.8723], ["O", 0.0267, 0.786, 0.952], ["B", 0.6898, 0.1753, 0.6444], ["O", 0.8225, 0.8326, 0.8095], ["O", 0.3703, 0.3737, 0.9874], ["O", 0.8017, 0.5632, 0.6341], ["O", 0.0648, 0.5742, 0.6153], ["O", 0.3281, 0.8417, 0.4609], ["B", 0.1032, 0.8695, 0.7468], ["B", 0.1265, 0.6948, 0.843], ["O", 0.8322, 0.8491, 0.6188], ["Dy", 0.1547, 0.7085, 0.6605], ["O", 0.3342, 0.8507, 0.6992], ["B", 0.9263, 0.2712, 0.9216], ["B", 0.8896, 0.8575, 0.7733], ["O", 0.8606, 0.2134, 0.7016], ["B", 0.1477, 0.3515, 0.8038], ["O", 0.8544, 0.8987, 0.9883], ["O", 0.3293, 0.4886, 0.6345], ["O", 0.2098, 0.2303, 0.7864], ["Dy", 0.3879, 0.1943, 0.5451], ["Dy", 0.2182, 0.7271, 0.9387], ["Dy", 0.0622, 0.9611, 0.9037], ["B", 0.1483, 0.1691, 0.7594], ["O", 0.527, 0.2189, 0.9547], ["O", 0.0032, 0.5201, 0.477], ["O", 0.1917, 0.4494, 0.7745], ["O", 0.904, 0.9993, 0.8561], ["O", 0.0201, 0.3377, 0.801], ["O", 0.6942, 0.0607, 0.6459], ["B", 0.8473, 0.2275, 0.7433], ["O", 0.1092, 0.1154, 0.9847], ["Dy", 0.633, 0.8947, 0.6031]]}, "structure_after_r2scan": {"lattice_angstrom": [[10.88, 0.0, 0.0], [0.0, 10.88, 0.0], [0.0, 0.0, 31.718]], "sites_fractional": [["Si", 0.0339, 0.0017, 0.4271], ["Si", 0.2306, 0.2185, 0.4384], ["Si", 0.953, 0.4562, 0.4309], ["Si", 0.2539, 0.7557, 0.4284], ["Si", 0.5427, 0.0485, 0.4268], ["Si", 0.7519, 0.2497, 0.4205], ["Si", 0.5269, 0.5246, 0.4273], ["Si", 0.721, 0.7399, 0.4306], ["Si", 0.1218, 0.3661, 0.3936], ["Si", 0.3784, 0.1367, 0.3887], ["Si", 0.1353, 0.8723, 0.3816], ["Si", 0.3798, 0.6285, 0.3871], ["Si", 0.6262, 0.3819, 0.3827], ["Si", 0.884, 0.1145, 0.3867], ["Si", 0.6264, 0.8842, 0.3865], ["Si", 0.8695, 0.6235, 0.3901], ["Si", 0.0041, 0.2486, 0.3445], ["Si", 0.2595, 0.006, 0.3428], ["Si", 0.998, 0.7458, 0.3441], ["Si", 0.2465, 0.4975, 0.3469], ["Si", 0.4987, 0.2545, 0.3424], ["Si", 0.7543, 0.9995, 0.3426], ["Si", 0.5007, 0.7549, 0.3434], ["Si", 0.7529, 0.5052, 0.3418], ["Si", 0.125, 0.125, 0.3001], ["Si", 0.375, 0.375, 0.3001], ["Si", 0.125, 0.625, 0.3001], ["Si", 0.375, 0.875, 0.3001], ["Si", 0.625, 0.125, 0.3001], ["Si", 0.875, 0.375, 0.3001], ["Si", 0.625, 0.625, 0.3001], ["Si", 0.875, 0.875, 0.3001], ["Si", 0.0, 0.0, 0.2573], ["Si", 0.25, 0.25, 0.2573], ["Si", 0.0, 0.5, 0.2573], ["Si", 0.25, 0.75, 0.2573], ["Si", 0.5, 0.0, 0.2573], ["Si", 0.75, 0.25, 0.2573], ["Si", 0.5, 0.5, 0.2573], ["Si", 0.75, 0.75, 0.2573], ["Si", 0.125, 0.375, 0.2144], ["Si", 0.375, 0.125, 0.2144], ["Si", 0.125, 0.875, 0.2144], ["Si", 0.375, 0.625, 0.2144], ["Si", 0.625, 0.375, 0.2144], ["Si", 0.875, 0.125, 0.2144], ["Si", 0.625, 0.875, 0.2144], ["Si", 0.875, 0.625, 0.2144], ["Si", 0.0, 0.25, 0.1715], ["Si", 0.25, 0.0, 0.1715], ["Si", 0.0, 0.75, 0.1715], ["Si", 0.25, 0.5, 0.1715], ["Si", 0.5, 0.25, 0.1715], ["Si", 0.75, 0.0, 0.1715], ["Si", 0.5, 0.75, 0.1715], ["Si", 0.75, 0.5, 0.1715], ["Si", 0.125, 0.125, 0.1286], ["Si", 0.375, 0.375, 0.1286], ["Si", 0.125, 0.625, 0.1286], ["Si", 0.375, 0.875, 0.1286], ["Si", 0.625, 0.125, 0.1286], ["Si", 0.875, 0.375, 0.1286], ["Si", 0.625, 0.625, 0.1286], ["Si", 0.875, 0.875, 0.1286], ["Si", 0.0001, 0.0007, 0.0881], ["Si", 0.2501, 0.247, 0.0848], ["Si", 0.9985, 0.5025, 0.0825], ["Si", 0.2474, 0.7504, 0.0852], ["Si", 0.4938, 0.0019, 0.0842], ["Si", 0.7462, 0.2559, 0.0852], ["Si", 0.5048, 0.4958, 0.086], ["Si", 0.751, 0.7474, 0.0854], ["Si", 0.1243, 0.3694, 0.0414], ["Si", 0.368, 0.1225, 0.0373], ["Si", 0.1167, 0.877, 0.0432], ["Si", 0.3711, 0.615, 0.0459], ["Si", 0.6269, 0.3775, 0.0378], ["Si", 0.8734, 0.1253, 0.0474], ["Si", 0.6171, 0.8681, 0.0448], ["Si", 0.8752, 0.6332, 0.0368], ["Si", 0.0133, 0.2212, 0.0024], ["Si", 0.2125, 0.0136, 0.9964], ["Si", 0.9638, 0.7995, 0.9961], ["Si", 0.2684, 0.4768, 0.0002], ["Si", 0.4737, 0.2741, 0.9977], ["Si", 0.754, 0.9905, 0.0087], ["Si", 0.5121, 0.719, 0.0043], ["Si", 0.729, 0.5307, 0.9944], ["B", 0.8433, 0.4902, 0.9098], ["O", 0.3672, 0.3167, 0.607], ["O", 0.2092, 0.053, 0.8652], ["O", 0.0025, 0.8947, 0.7719], ["Dy", 0.3407, 0.6144, 0.7654], ["B", 0.9663, 0.9337, 0.6174], ["O", 0.4632, 0.5034, 0.805], ["O", 0.5928, 0.5559, 0.6284], ["B", 0.1094, 0.5414, 0.7411], ["O", 0.8575, 0.5841, 0.8812], ["B", 0.4718, 0.4602, 0.8456], ["O", 0.8213, 0.212, 0.8369], ["B", 0.463, 0.7788, 0.9199], ["O", 0.4175, 0.0617, 0.8462], ["O", 0.6455, 0.2448, 0.795], ["O", 0.984, 0.5207, 0.7423], ["O", 0.4024, 0.825, 0.7657], ["O", 0.2241, 0.7027, 0.8157], ["O", 0.4753, 0.843, 0.5637], ["O", 0.8479, 0.3511, 0.4447], ["B", 0.0666, 0.631, 0.4773], ["Dy", 0.332, 0.8753, 0.8347], ["B", 0.5735, 0.5792, 0.7248], ["B", 0.6325, 0.1469, 0.9458], ["O", 0.0705, 0.1248, 0.7278], ["O", 0.1683, 0.4107, 0.5998], ["O", 0.9448, 0.2841, 0.9617], ["O", 0.0539, 0.8455, 0.6073], ["O", 0.6857, 0.7114, 0.5882], ["O", 0.9886, 0.0477, 0.6305], ["O", 0.5795, 0.8038, 0.9099], ["O", 0.6859, 0.1465, 0.9081], ["O", 0.1893, 0.383, 0.8375], ["O", 0.0229, 0.6393, 0.8343], ["O", 0.8331, 0.3704, 0.7552], ["B", 0.4327, 0.9562, 0.5565], ["O", 0.7316, 0.8911, 0.8714], ["O", 0.6084, 0.6627, 0.7547], ["B", 0.618, 0.8426, 0.87], ["O", 0.3692, 0.456, 0.8714], ["Dy", 0.9127, 0.7141, 0.5854], ["O", 0.0165, 0.4311, 0.6532], ["O", 0.2305, 0.9422, 0.9513], ["O", 0.3417, 0.7719, 0.6319], ["O", 0.5814, 0.4081, 0.8565], ["O", 0.5118, 0.3361, 0.527], ["B", 0.2918, 0.362, 0.8591], ["O", 0.3683, 0.7724, 0.8925], ["O", 0.6507, 0.4814, 0.7159], ["O", 0.4696, 0.4566, 0.4671], ["O", 0.7583, 0.8103, 0.4742], ["B", 0.9349, 0.4407, 0.7763], ["O", 0.6903, 0.9394, 0.5336], ["O", 0.4286, 0.7598, 0.962], ["O", 0.809, 0.8946, 0.7323], ["O", 0.1605, 0.6551, 0.451], ["O", 0.9556, 0.1717, 0.8971], ["B", 0.3192, 0.8738, 0.7378], ["O", 0.2109, 0.9118, 0.7569], ["O", 0.8912, 0.8611, 0.5292], ["O", 0.533, 0.0383, 0.7399], ["O", 0.4777, 0.9933, 0.4693], ["B", 0.4741, 0.4456, 0.5113], ["O", 0.8945, 0.3802, 0.8975], ["O", 0.7022, 0.0401, 0.8158], ["O", 0.6867, 0.3198, 0.6432], ["Dy", 0.5694, 0.1994, 0.8577], ["O", 0.0054, 0.9102, 0.4678], ["Dy", 0.6673, 0.4473, 0.7912], ["B", 0.8881, 0.1366, 0.8609], ["B", 0.376, 0.9366, 0.485], ["O", 0.1684, 0.6294, 0.7187], ["B", 0.5137, 0.1407, 0.7227], ["O", 0.21, 0.5522, 0.9616], ["O", 0.4354, 0.5412, 0.5351], ["O", 0.3416, 0.9776, 0.525], ["B", 0.083, 0.4817, 0.6222], ["Dy", 0.8431, 0.4442, 0.6811], ["O", 0.6245, 0.6308, 0.4435], ["B", 0.6965, 0.618, 0.6173], ["Dy", 0.4581, 0.6555, 0.5872], ["O", 0.4914, 0.2406, 0.7041], ["O", 0.4548, 0.5683, 0.7098], ["O", 0.6681, 0.0733, 0.9783], ["O", 0.2821, 0.2451, 0.4846], ["Dy", 0.6191, 0.8669, 0.7676], ["O", 0.0289, 0.7174, 0.5074], ["O", 0.1273, 0.1071, 0.444], ["Dy", 0.9079, 0.0377, 0.6904], ["B", 0.9159, 0.5803, 0.8424], ["B", 0.7484, 0.1602, 0.8009], ["O", 0.8219, 0.1481, 0.7626], ["O", 0.6489, 0.1509, 0.4417], ["B", 0.9794, 0.8328, 0.4994], ["B", 0.4115, 0.8338, 0.6608], ["B", 0.3126, 0.1199, 0.8597], ["O", 0.7839, 0.502, 0.9472], ["O", 0.0633, 0.8804, 0.6998], ["B", 0.7872, 0.9492, 0.8367], ["O", 0.5457, 0.8356, 0.8347], ["O", 0.4782, 0.0557, 0.5774], ["B", 0.29, 0.4161, 0.6108], ["B", 0.7689, 0.8762, 0.5119], ["O", 0.53, 0.8593, 0.6579], ["O", 0.6153, 0.6259, 0.985], ["Dy", 0.4929, 0.412, 0.6612], ["O", 0.8618, 0.5153, 0.8092], ["O", 0.1295, 0.804, 0.872], ["O", 0.3373, 0.2447, 0.8682], ["O", 0.0274, 0.7918, 0.9495], ["B", 0.7035, 0.2047, 0.6466], ["O", 0.8126, 0.8544, 0.8044], ["O", 0.371, 0.3764, 0.9832], ["O", 0.811, 0.5893, 0.6322], ["O", 0.0705, 0.606, 0.6128], ["O", 0.3126, 0.8464, 0.4647], ["B", 0.091, 0.8959, 0.7406], ["B", 0.1228, 0.7147, 0.8405], ["O", 0.8471, 0.8829, 0.6197], ["Dy", 0.1598, 0.7434, 0.6565], ["O", 0.3299, 0.8684, 0.6954], ["B", 0.9303, 0.2803, 0.9195], ["B", 0.8771, 0.8804, 0.7677], ["O", 0.8601, 0.2408, 0.6973], ["B", 0.1449, 0.3703, 0.7956], ["O", 0.8567, 0.903, 0.9851], ["O", 0.3388, 0.5193, 0.6298], ["O", 0.2032, 0.251, 0.7763], ["Dy", 0.3797, 0.2123, 0.5451], ["Dy", 0.2179, 0.7326, 0.9379], ["Dy", 0.0621, 0.9746, 0.9058], ["B", 0.1343, 0.1874, 0.752], ["O", 0.5304, 0.2229, 0.9524], ["O", 0.9996, 0.525, 0.4753], ["O", 0.1873, 0.4712, 0.7671], ["O", 0.9015, 0.0123, 0.8533], ["O", 0.017, 0.3587, 0.794], ["O", 0.7126, 0.0891, 0.6479], ["B", 0.8411, 0.2499, 0.7392], ["O", 0.1031, 0.1139, 0.9803], ["Dy", 0.6435, 0.9238, 0.6012]]}, "definitions": "The barrier for holes is the channel's valence edge less the insulator's, and that for electrons is the insulator's conduction edge less the channel's. By our own rule, the glass's valence edge passes over one filled level for every 20 anions, which in oxides usually puts it 0.2 to 0.7 eV under the highest, and with nitrogen can put it further. Its conduction edge passes over up to as many empty levels that are spread over fewer than ten atoms.", "run_times": ["r²SCAN and HSE06 on the channel's crystal in our DFT code (8 atoms): 26 s on 16 vCPUs (Intel Xeon).", "melt, quench and vibrations of the glass with PET-MAD, 6 runs (125 atoms): 1,876 to 4,051 s each on 4 vCPUs (AMD EPYC, Intel Xeon).", "r²SCAN relaxation of the glass in our DFT code, 6 runs (125 atoms): 214 to 1,326 s each on 16 vCPUs (AMD EPYC, Intel Xeon).", "levels of the glass in our DFT code, once with HSE06 and twice with dielectric-dependent PBE0, 6 runs (125 atoms): 291 to 507 s each on 16 vCPUs (AMD EPYC, Intel Xeon).", "melt and quench of the insulator on the channel with PET-MAD, 10 runs (229 atoms): 967 to 2,724 s each on 16 vCPUs (AMD EPYC, Intel Xeon).", "r²SCAN relaxation of the stack in our DFT code, 10 runs (229 atoms): 106 to 432 s each on 16 vCPUs (AMD EPYC, Intel Xeon)."]}